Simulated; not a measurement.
{"formula": "La6Ge2TeSe3", "space_group": "C2/m", "property": "band gap", "method": {"name": "HSE06, without phonons or spin–orbit coupling, but for the values that name the coupling", "program": "dft", "known_error": "In our tests HSE06 closed several narrow gaps, of up to 0.3 eV, and an optical one of 0.75 eV. A zero can also be false where the real crystal has a lower symmetry."}, "notes": ["The calculation keeps the crystal's symmetry, so it could miss a gap that needs orbitals or charges to order, or atoms to pair."], "values": {"band_gap_eV": 0.0, "band_gap_with_spin_orbit_eV": 0.0}, "structure": {"cell": {"a": 19.111, "b": 4.404, "c": 8.797, "beta": 102.56}, "sites": [["La", "4i", 0.1693, 0, 0.5782], ["La", "4i", 0.1721, 0, 0.0971], ["La", "4i", 0.4951, 0, 0.7345], ["Ge", "4i", 0.334, 0, 0.668], ["Te", "2a", 0, 0, 0], ["Se", "2c", 0, 0, 0.5], ["Se", "4i", 0.3364, 0, 0.1655]], "relaxed_in": "r²SCAN+rVV10", "starting_structure": "a calculated one from the Alexandria database"}, "ground_state": {"method": "r²SCAN+rVV10", "program": "dft", "energy_above_hull_meV_per_atom": 28, "band_gap_eV": 0.0, "band_gap_with_spin_orbit_eV": 0.0, "magnetic_order": "none"}, "notes_on_the_results": {"notes": ["When HSE06 is made self-consistent with spin–orbit coupling, there is still no gap."]}, "run_times": {"this_property": ["HSE06 single point with band energies (12 atoms, 36 k-points, bands at 11 k-points): 36 s on 16 vCPUs (AMD EPYC).", "r²SCAN+SOC single point with band energies (12 atoms, 96 k-points, with a search for the band edges over many further k-points): 91 s on 16 vCPUs (AMD EPYC).", "HSE06+SOC single point with band energies (12 atoms, 36 k-points, bands at 3 k-points): 3.1 min on 32 vCPUs (AMD EPYC).", "r²SCAN single point (12 atoms, 24 k-points): 14 s on 4 vCPUs (Intel Xeon).", "r²SCAN single point (12 atoms, 288 k-points): 23 s on 16 vCPUs (AMD EPYC).", "r²SCAN single point with band energies (12 atoms, 144 k-points, bands at 204 k-points): 28 s on 16 vCPUs (Intel Xeon).", "Together these used 2.4 vCPU-hours."]}}